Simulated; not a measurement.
{"formula": "TaNbO5", "space_group": "Cc", "property": "electronic permittivity and Born charges", "method": {"name": "HSE06 perturbation theory, with the ions held, on the structure from r²SCAN", "program": "dft", "known_error": "In our tests of HSE06 on 19 crystals without moments, the electronic permittivity was typically 2% from the measured one, and at worst 35% too low."}, "notes": ["The indices and the reflectance, at normal incidence, hold well below the gap and above the vibrations, and the polarisability is by Clausius and Mossotti's relation. A single permittivity is a mean over directions, and the single index and the reflectance follow from the mean electronic permittivity. The principal indices are listed lowest first, and the birefringence is their spread.", "Tensors have x along a and y in the plane of a and b, and a Born tensor is that of the atom at its site's listed position, with a row for each direction of the field. An element's sites are numbered in the structure's order.", "The structure's stability wasn't tested in HSE06.", "The values leave out spin–orbit coupling.", "The remaining notes are on the crystal's structure and ground state.", "Another structure of this formula, one from our own calculations in space group P-1, lies 47 meV per atom below the crystal.", "In a wide-gap oxide of Ti, V, Nb, Ta, Mo or W, the gap in r²SCAN is typically 0 to 15% below the measured edge of absorption, by our tests."], "caution": "Some of these results are doubtful; see the notes after them.", "structure": {"cell": {"a": 8.301, "b": 6.425, "c": 7.726, "beta": 117.77}, "sites": [["Ta", "4a", 0, 0.0145, 0], ["Nb", "4a", 0.0032, 0.4426, 0.3179], ["O", "4a", 0.0026, 0.0965, 0.2367], ["O", "4a", 0.0305, 0.2961, 0.9322], ["O", "4a", 0.2405, 0.4505, 0.3386], ["O", "4a", 0.2679, 0.0347, 0.6163], ["O", "4a", 0.4852, 0.2049, 0.0181]], "relaxed_in": "r²SCAN", "starting_structure": "a calculated one from the Alexandria database"}, "values": {"electronic_permittivity": 4.71, "refractive_index": 2.17, "principal_refractive_indices": [2.035, 2.189, 2.278], "birefringence": 0.243, "reflectance_below_the_gap": 0.136, "electronic_polarisability_Å3_per_formula_unit": 12.0, "electronic_permittivity_tensor": [[4.93, 0, 0.45], [0, 4.79, 0], [0.45, 0, 4.4]], "born_charges_e": [{"site": "Ta", "mean": 7.9, "tensor": [[8.23, -1.14, 1.08], [0.13, 8.13, -0.04], [0.82, 0.5, 7.33]]}, {"site": "Nb", "mean": 6.51, "tensor": [[6.87, -0.34, 0.75], [0.37, 6.93, -0.29], [1.03, 0.72, 5.74]]}, {"site": "O1", "mean": -2.9, "tensor": [[-2.06, 0.26, 1.37], [0.17, -2.44, -0.33], [1.48, -0.63, -4.2]]}, {"site": "O2", "mean": -2.99, "tensor": [[-1.35, -0.91, 0.36], [-0.89, -5.84, 1.78], [0.27, 1.63, -1.77]]}, {"site": "O3", "mean": -2.99, "tensor": [[-5.95, -0.49, -1.72], [0.06, -1.19, -0.03], [-1.63, -0.2, -1.83]]}, {"site": "O4", "mean": -2.93, "tensor": [[-4.41, -0.64, -2.49], [-0.44, -1.25, -0.29], [-2.61, -0.34, -3.13]]}, {"site": "O5", "mean": -2.61, "tensor": [[-1.34, 0.36, 0.65], [0.67, -4.34, -1.11], [0.64, -0.7, -2.14]]}]}, "ground_state": {"method": "r²SCAN", "program": "dft", "energy_above_hull_meV_per_atom": 50, "magnetic_order": "none"}, "notes_on_the_results": {"notes": ["Those differ slightly, which adds to the error of any difference between the runs, and can by itself fail a check.", "The field's k-mesh was a little too coarse. So HSE06's response is corrected by two thirds of the change that r²SCAN shows from that mesh to a converged one, since HSE06's electronic permittivity changed by about that share in our tests. Uncorrected, the mean electronic permittivity is 4.64."]}, "run_times": {"this_property": ["HSE06 single point (14 atoms, 16 k-points): 14 s on 16 vCPUs (AMD EPYC).", "HSE06 DFPT permittivity and Born charges with their ground state (14 atoms, 16 k-points): 4.0 min on 16 vCPUs (AMD EPYC).", "r²SCAN DFPT permittivity and Born charges with their ground state (14 atoms, 16 k-points): 2.0 min on 4 vCPUs (Intel Xeon).", "r²SCAN DFPT permittivity and Born charges with their ground state (14 atoms, 60 k-points, further k-points of its own for the field's response): 17 s on 16 vCPUs (AMD EPYC).", "Together these used 81 vCPU-minutes."]}}